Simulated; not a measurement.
{"formula": "LiCrUS4", "space_group": "Imma", "property": "band gap", "method": {"name": "HSE06, without phonons or spin–orbit coupling", "program": "dft", "known_error": "We have no test on such magnets, and in our tests on four magnetic dioxides of actinides HSE06 missed the measured gap by 0.3 eV on average."}, "notes": ["The least direct gap is taken within one spin.", "HSE06 can open a false gap in a magnetic chalcogenide, pnictide or intermetallic compound of V, Cr, Fe, Co or Ni that is really a metal, or make a real gap far too wide: in one of our tests three times the measured one.", "HSE06 with spin–orbit coupling isn't set up here for magnets.", "Spin–orbit coupling, which is left out, splits a partly filled f shell, and may change this gap markedly.", "Coordinates of k are in the reciprocal axes of the conventional cell.", "The remaining notes are on the crystal's structure and ground state.", "A partly filled 5f shell has several states in r²SCAN, and a calculation can end in one that is up to 0.1 eV per atom above the lowest, with another gap and another ranking of the magnetic orders.", "The ground state's moments on uranium are the spins alone, without the orbital moments that spin–orbit coupling brings. The real moments on uranium, and their order, may be quite different, or they may vanish.", "r²SCAN puts the filled 5f levels of uranium too high and the empty ones too low, which can close a gap, and then makes its magnetic order unreliable.", "r²SCAN can give a metal moments that are too large, or that the real one lacks, and can choose the wrong order."], "caution": "The crystal's structure or ground state is in some doubt; see the notes after the results.", "values": {"band_gap_eV": 1.34, "gap_type": "indirect", "valence_top_at": "Γ", "conduction_bottom_at": "zone-boundary point k = (0, 0, 1)", "least_direct_gap_eV": 1.44, "least_direct_gap_at": "zone-boundary point k = (0, 0, 1)", "band_gap_with_spin_orbit_eV": null}, "structure": {"cell": {"a": 7.262, "b": 8.107, "c": 10.267}, "sites": [["Li", "4e", 0, 0.25, 0.6393], ["Cr", "4c", 0.25, 0.25, 0.25], ["U", "4a", 0, 0, 0], ["S", "8h", 0, 0.0451, 0.2583], ["S", "8i", 0.2448, 0.25, 0.0102]], "relaxed_in": "r²SCAN", "starting_structure": "a calculated one from the Alexandria database"}, "ground_state": {"method": "r²SCAN", "program": "dft", "energy_above_hull_meV_per_atom": 46, "band_gap_eV": 0.0, "band_gap_with_spin_orbit_eV": 0.0, "magnetic_order": "ferromagnetic"}, "notes_on_the_results": {"notes": ["Both edges belong to the majority spin.", "The structure was relaxed as a metal's, since r²SCAN leaves it no gap.", "The remaining notes are on the crystal's structure and ground state.", "The gap depends on the magnetic order: on the k-points of the final runs in r²SCAN, an order with opposed spins at +17.6 meV per Cr or U atom has a gap of about 0.4 eV, where the given order has none.", "The ground state's bands, in r²SCAN, touch or overlap only slightly, and that functional can close a real gap.", "Spin–orbit coupling takes the ground state's density of states at the Fermi level from 0.03 to 0.10 per eV per atom."]}, "run_times": {"this_property": ["HSE06 single point with band energies (14 atoms, 4×4×4 k-mesh, bands at 1 k-point, spin-polarised): 5.3 min on 16 vCPUs (Intel Xeon).", "HSE06 single point with band energies (14 atoms, 4×4×4 k-mesh, bands at 1 k-point, spin-polarised): 4.6 min on 32 vCPUs (Intel Xeon).", "PBEsol+U single point, 2 runs (14 atoms, 2×2×2 k-mesh, spin-polarised): 11 to 26 s each on 4 vCPUs (Intel Xeon).", "PBEsol+U search for the lowest filling of the orbitals (14 atoms, 2×2×2 k-mesh, spin-polarised, light settings): 79 s on 4 vCPUs (Intel Xeon).", "Together these used 4.0 vCPU-hours."]}}